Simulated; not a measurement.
{"material": "amorphous Zn₀.₆Sc₀.₄O₁.₂ on GaN", "family": "amorphous insulators on GaN and silicon carbide", "design": {"channel": "GaN", "host": "Zn", "guest": "Sc", "share": 0.4, "nitrogen": 0}, "what": "one periodic stack of amorphous Zn₀.₆Sc₀.₄O₁.₂ and GaN(0001), with two interfaces", "formula": "Ga120Sc24Zn36H18N120O81", "method": "Quenched from the melt with the learned potential PET-MAD, and partly relaxed in r²SCAN with the channel's inner planes held. The barriers use this stack's line-up, HSE06 edges for the channel, and dielectric-dependent PBE0 edges for the vibrating glass. The channel is two mirrored halves, whose backs are capped with hydrogen and face each other across a gap.", "check_against_measurements": {"summary": "Barriers for holes were compared with 18 photoemission values from three groups, mostly of simple oxides on GaN. A change of insulator within one group's values was 0.63 eV off, against 1.03 eV for predicting no change, but among the metal oxides alone it was hardly better than predicting no change. Barriers for electrons failed the same check (1.6 eV off, no better than no change), and oxynitrides, the interface's own dipole and the other properties are unchecked.", "properties": {"barrier for holes": {"bar": "missed, with an error in a change of 0.63 eV, where 0.5 was allowed and predicting no change gives 1.03", "least_change_taken_as_resolved": "0.65 eV"}}, "failed": {"barrier for electrons": "an error in a change of 1.63 eV, against a bar of 0.50 and 1.60 for predicting no change"}}, "known_limit": "Against 12 measured cases on GaN and SiC, ten of this method's conduction edges were within about 0.8 eV, as often high as low. MgO's was about 3 eV too low, and that of an oxide of Al and Ti 1.5 eV too high. So a change in the barrier for electrons between insulators was no better than predicting none.", "caveats": ["By our own rule, a cell is partly crystallised if its cations' strongest Bragg peak is over half a perfect crystal's. Glassy ones have 0.15 to 0.4 of it, and some lie between.", "The hybrid's gaps of these glasses can miss those of real films by about 2 eV either way. Silica's is 9.9 eV against a measured 8.9 (Afanas'ev and Stesmans, 2000), and MgO's barriers on GaN are 2.3 eV for holes and 0.1 for electrons, against a measured 1.2 and 2.8 (Supardan and colleagues, 2019)."], "against_photoemission": "This very pair wasn't compared. In the check's ZnO on GaN, the barrier for holes is 0.71 eV below one group's measured value. This design may miss by another amount.", "quench_ps": 14.4, "partly_crystallised": false, "strongest_bragg_peak_of_the_cations": 0.325, "barriers_ev": {"electrons": 0.272, "holes": 0.955}, "r2scan_gap_at_one_k_point_ev": 2.424, "largest_force_left_ev_angstrom": 0.046, "structure_from_learned_potential": {"lattice_angstrom": [[9.567, 5.524, 0.0], [-9.567, 5.524, 0.0], [0.0, 0.0, 46.636]], "sites_fractional": [["Ga", 0.0016, 0.4995, 0.6013], ["Ga", 0.1701, 0.8353, 0.6026], ["Ga", 0.0037, 0.9998, 0.6003], ["Ga", 0.1695, 0.334, 0.6005], ["Ga", 0.3364, 0.667, 0.6025], ["Ga", 0.3364, 0.1677, 0.602], ["Ga", 0.5025, 0.5011, 0.6015], ["Ga", 0.6691, 0.8319, 0.6021], ["Ga", 0.5038, 0.0011, 0.6029], ["Ga", 0.6683, 0.3335, 0.6008], ["Ga", 0.8349, 0.6652, 0.6004], ["Ga", 0.8341, 0.1661, 0.6009], ["N", 0.1694, 0.6676, 0.5886], ["N", 0.3366, 0.0006, 0.5886], ["N", 0.1702, 0.1673, 0.5875], ["N", 0.336, 0.5014, 0.5877], ["N", 0.5027, 0.8339, 0.5887], ["N", 0.5016, 0.3341, 0.5878], ["N", 0.6688, 0.6669, 0.5876], ["N", 0.8346, 0.9988, 0.5879], ["N", 0.6678, 0.1661, 0.5877], ["N", 0.8357, 0.499, 0.5874], ["N", 0.0032, 0.8327, 0.5876], ["N", 0.0014, 0.3334, 0.5876], ["Ga", 0.1673, 0.667, 0.5464], ["Ga", 0.3338, 1.0, 0.5465], ["Ga", 0.1675, 0.1669, 0.5458], ["Ga", 0.3339, 0.5006, 0.546], ["Ga", 0.5003, 0.8335, 0.5465], ["Ga", 0.5, 0.3334, 0.546], ["Ga", 0.6668, 0.6668, 0.5459], ["Ga", 0.8332, 0.9995, 0.546], ["Ga", 0.6664, 0.1663, 0.546], ["Ga", 0.8337, 0.4997, 0.5457], ["Ga", 0.0008, 0.8331, 0.5459], ["Ga", 0.0001, 0.3334, 0.5458], ["N", 0.0, 0.5, 0.5322], ["N", 0.1667, 0.8333, 0.5322], ["N", 0.0, 0.0, 0.5322], ["N", 0.1667, 0.3333, 0.5322], ["N", 0.3333, 0.6667, 0.5322], ["N", 0.3333, 0.1667, 0.5322], ["N", 0.5, 0.5, 0.5322], ["N", 0.6667, 0.8333, 0.5322], ["N", 0.5, 0.0, 0.5322], ["N", 0.6667, 0.3333, 0.5322], ["N", 0.8333, 0.6667, 0.5322], ["N", 0.8333, 0.1667, 0.5322], ["Ga", 0.0, 0.5, 0.4902], ["Ga", 0.1667, 0.8333, 0.4902], ["Ga", 0.0, 0.0, 0.4902], ["Ga", 0.1667, 0.3333, 0.4902], ["Ga", 0.3333, 0.6667, 0.4902], ["Ga", 0.3333, 0.1667, 0.4902], ["Ga", 0.5, 0.5, 0.4902], ["Ga", 0.6667, 0.8333, 0.4902], ["Ga", 0.5, 0.0, 0.4902], ["Ga", 0.6667, 0.3333, 0.4902], ["Ga", 0.8333, 0.6667, 0.4902], ["Ga", 0.8333, 0.1667, 0.4902], ["N", 0.1667, 0.6667, 0.4765], ["N", 0.3333, 1.0, 0.4765], ["N", 0.1667, 0.1667, 0.4765], ["N", 0.3333, 0.5, 0.4765], ["N", 0.5, 0.8333, 0.4765], ["N", 0.5, 0.3333, 0.4765], ["N", 0.6667, 0.6667, 0.4765], ["N", 0.8333, 1.0, 0.4765], ["N", 0.6667, 0.1667, 0.4765], ["N", 0.8333, 0.5, 0.4765], ["N", 0.0, 0.8333, 0.4765], ["N", 1.0, 0.3333, 0.4765], ["Ga", 0.1667, 0.6667, 0.4346], ["Ga", 0.3333, 1.0, 0.4346], ["Ga", 0.1667, 0.1667, 0.4346], ["Ga", 0.3333, 0.5, 0.4346], ["Ga", 0.5, 0.8333, 0.4346], ["Ga", 0.5, 0.3333, 0.4346], ["Ga", 0.6667, 0.6667, 0.4346], ["Ga", 0.8333, 1.0, 0.4346], ["Ga", 0.6667, 0.1667, 0.4346], ["Ga", 0.8333, 0.5, 0.4346], ["Ga", 0.0, 0.8333, 0.4346], ["Ga", 1.0, 0.3333, 0.4346], ["N", 0.0, 0.5, 0.4208], ["N", 0.1667, 0.8333, 0.4208], ["N", 0.0, 0.0, 0.4208], ["N", 0.1667, 0.3333, 0.4208], ["N", 0.3333, 0.6667, 0.4208], ["N", 0.3333, 0.1667, 0.4208], ["N", 0.5, 0.5, 0.4208], ["N", 0.6667, 0.8333, 0.4208], ["N", 0.5, 0.0, 0.4208], ["N", 0.6667, 0.3333, 0.4208], ["N", 0.8333, 0.6667, 0.4208], ["N", 0.8333, 0.1667, 0.4208], ["Ga", 0.0, 0.5, 0.3789], ["Ga", 0.1667, 0.8333, 0.3789], ["Ga", 0.0, 0.0, 0.3789], ["Ga", 0.1667, 0.3333, 0.3789], ["Ga", 0.3333, 0.6667, 0.3789], ["Ga", 0.3333, 0.1667, 0.3789], ["Ga", 0.5, 0.5, 0.3789], ["Ga", 0.6667, 0.8333, 0.3789], ["Ga", 0.5, 0.0, 0.3789], ["Ga", 0.6667, 0.3333, 0.3789], ["Ga", 0.8333, 0.6667, 0.3789], ["Ga", 0.8333, 0.1667, 0.3789], ["N", 0.1667, 0.6667, 0.3651], ["N", 0.3333, 1.0, 0.3651], ["N", 0.1667, 0.1667, 0.3651], ["N", 0.3333, 0.5, 0.3651], ["N", 0.5, 0.8333, 0.3651], ["N", 0.5, 0.3333, 0.3651], ["N", 0.6667, 0.6667, 0.3651], ["N", 0.8333, 1.0, 0.3651], ["N", 0.6667, 0.1667, 0.3651], ["N", 0.8333, 0.5, 0.3651], ["N", 0.0, 0.8333, 0.3651], ["N", 1.0, 0.3333, 0.3651], ["H", 0.3333, 1.0, 0.3433], ["H", 0.1667, 0.1667, 0.3433], ["H", 0.3333, 0.5, 0.3433], ["H", 0.5, 0.8333, 0.3433], ["H", 0.6667, 0.6667, 0.3433], ["H", 0.6667, 0.1667, 0.3433], ["H", 0.8333, 0.5, 0.3433], ["H", 0.0, 0.8333, 0.3433], ["H", 1.0, 0.3333, 0.3433], ["Ga", 0.0012, 0.5068, 0.9992], ["Ga", 0.168, 0.8388, 0.0017], ["Ga", 0.9995, 0.0054, 0.9984], ["Ga", 0.1646, 0.3367, 0.0008], ["Ga", 0.335, 0.6749, 0.9994], ["Ga", 0.3325, 0.1737, 0.0006], ["Ga", 0.5024, 0.5079, 0.0017], ["Ga", 0.6677, 0.8417, 0.9988], ["Ga", 0.5012, 0.006, 0.9996], ["Ga", 0.6657, 0.3383, 0.0001], ["Ga", 0.8328, 0.6709, 0.0004], ["Ga", 0.8345, 0.1734, 0.999], ["N", 0.1675, 0.6712, 0.0139], ["N", 0.3351, 0.007, 0.0139], ["N", 0.1646, 0.1698, 0.0138], ["N", 0.3329, 0.5057, 0.0136], ["N", 0.5011, 0.8396, 0.0134], ["N", 0.5, 0.3389, 0.0142], ["N", 0.6689, 0.6753, 0.014], ["N", 0.8345, 0.0066, 0.013], ["N", 0.6674, 0.1719, 0.0135], ["N", 0.8336, 0.5044, 0.0134], ["N", 0.9995, 0.8385, 0.0135], ["N", 0.9992, 0.3396, 0.0137], ["Ga", 0.1668, 0.6666, 0.0556], ["Ga", 0.3342, 0.0011, 0.0557], ["Ga", 0.166, 0.1666, 0.0556], ["Ga", 0.3331, 0.5008, 0.0555], ["Ga", 0.5004, 0.8341, 0.0553], ["Ga", 0.5002, 0.3338, 0.0559], ["Ga", 0.6673, 0.6683, 0.0557], ["Ga", 0.8337, 0.0009, 0.055], ["Ga", 0.667, 0.1672, 0.0553], ["Ga", 0.8337, 0.5005, 0.0554], ["Ga", 0.9998, 0.8343, 0.0555], ["Ga", 0.9995, 0.334, 0.0554], ["N", 0.0, 0.5, 0.0694], ["N", 0.1667, 0.8333, 0.0694], ["N", 0.0, 0.0, 0.0694], ["N", 0.1667, 0.3333, 0.0694], ["N", 0.3333, 0.6667, 0.0694], ["N", 0.3333, 0.1667, 0.0694], ["N", 0.5, 0.5, 0.0694], ["N", 0.6667, 0.8333, 0.0694], ["N", 0.5, 0.0, 0.0694], ["N", 0.6667, 0.3333, 0.0694], ["N", 0.8333, 0.6667, 0.0694], ["N", 0.8333, 0.1667, 0.0694], ["Ga", 0.0, 0.5, 0.1114], ["Ga", 0.1667, 0.8333, 0.1114], ["Ga", 0.0, 0.0, 0.1114], ["Ga", 0.1667, 0.3333, 0.1114], ["Ga", 0.3333, 0.6667, 0.1114], ["Ga", 0.3333, 0.1667, 0.1114], ["Ga", 0.5, 0.5, 0.1114], ["Ga", 0.6667, 0.8333, 0.1114], ["Ga", 0.5, 0.0, 0.1114], ["Ga", 0.6667, 0.3333, 0.1114], ["Ga", 0.8333, 0.6667, 0.1114], ["Ga", 0.8333, 0.1667, 0.1114], ["N", 0.1667, 0.6667, 0.1251], ["N", 0.3333, 1.0, 0.1251], ["N", 0.1667, 0.1667, 0.1251], ["N", 0.3333, 0.5, 0.1251], ["N", 0.5, 0.8333, 0.1251], ["N", 0.5, 0.3333, 0.1251], ["N", 0.6667, 0.6667, 0.1251], ["N", 0.8333, 1.0, 0.1251], ["N", 0.6667, 0.1667, 0.1251], ["N", 0.8333, 0.5, 0.1251], ["N", 0.0, 0.8333, 0.1251], ["N", 1.0, 0.3333, 0.1251], ["Ga", 0.1667, 0.6667, 0.1671], ["Ga", 0.3333, 1.0, 0.1671], ["Ga", 0.1667, 0.1667, 0.1671], ["Ga", 0.3333, 0.5, 0.1671], ["Ga", 0.5, 0.8333, 0.1671], ["Ga", 0.5, 0.3333, 0.1671], ["Ga", 0.6667, 0.6667, 0.1671], ["Ga", 0.8333, 1.0, 0.1671], ["Ga", 0.6667, 0.1667, 0.1671], ["Ga", 0.8333, 0.5, 0.1671], ["Ga", 0.0, 0.8333, 0.1671], ["Ga", 1.0, 0.3333, 0.1671], ["N", 0.0, 0.5, 0.1808], ["N", 0.1667, 0.8333, 0.1808], ["N", 0.0, 0.0, 0.1808], ["N", 0.1667, 0.3333, 0.1808], ["N", 0.3333, 0.6667, 0.1808], ["N", 0.3333, 0.1667, 0.1808], ["N", 0.5, 0.5, 0.1808], ["N", 0.6667, 0.8333, 0.1808], ["N", 0.5, 0.0, 0.1808], ["N", 0.6667, 0.3333, 0.1808], ["N", 0.8333, 0.6667, 0.1808], ["N", 0.8333, 0.1667, 0.1808], ["Ga", 0.0, 0.5, 0.2228], ["Ga", 0.1667, 0.8333, 0.2228], ["Ga", 0.0, 0.0, 0.2228], ["Ga", 0.1667, 0.3333, 0.2228], ["Ga", 0.3333, 0.6667, 0.2228], ["Ga", 0.3333, 0.1667, 0.2228], ["Ga", 0.5, 0.5, 0.2228], ["Ga", 0.6667, 0.8333, 0.2228], ["Ga", 0.5, 0.0, 0.2228], ["Ga", 0.6667, 0.3333, 0.2228], ["Ga", 0.8333, 0.6667, 0.2228], ["Ga", 0.8333, 0.1667, 0.2228], ["N", 0.1667, 0.6667, 0.2365], ["N", 0.3333, 1.0, 0.2365], ["N", 0.1667, 0.1667, 0.2365], ["N", 0.3333, 0.5, 0.2365], ["N", 0.5, 0.8333, 0.2365], ["N", 0.5, 0.3333, 0.2365], ["N", 0.6667, 0.6667, 0.2365], ["N", 0.8333, 1.0, 0.2365], ["N", 0.6667, 0.1667, 0.2365], ["N", 0.8333, 0.5, 0.2365], ["N", 0.0, 0.8333, 0.2365], ["N", 1.0, 0.3333, 0.2365], ["H", 0.3333, 1.0, 0.2584], ["H", 0.1667, 0.1667, 0.2584], ["H", 0.3333, 0.5, 0.2584], ["H", 0.5, 0.8333, 0.2584], ["H", 0.6667, 0.6667, 0.2584], ["H", 0.6667, 0.1667, 0.2584], ["H", 0.8333, 0.5, 0.2584], ["H", 0.0, 0.8333, 0.2584], ["H", 1.0, 0.3333, 0.2584], ["O", 0.7053, 0.2871, 0.8021], ["Zn", 0.7672, 0.8849, 0.7632], ["Zn", 0.0466, 0.2235, 0.8706], ["Sc", 0.8733, 0.6075, 0.8401], ["O", 0.1634, 0.4831, 0.7438], ["O", 0.3531, 0.3954, 0.9139], ["O", 0.2107, 0.4019, 0.8553], ["O", 0.6731, 0.0285, 0.9123], ["Sc", 0.9788, 0.787, 0.7757], ["Sc", 0.1705, 0.4971, 0.6648], ["O", 0.0014, 0.4977, 0.6419], ["O", 0.0068, 0.5204, 0.9592], ["O", 0.849, 0.7544, 0.8577], ["O", 0.6443, 0.6339, 0.6947], ["Zn", 0.5049, 0.8534, 0.9302], ["Sc", 0.5054, 0.6606, 0.6689], ["O", 0.5128, 0.5609, 0.8586], ["O", 0.3448, 0.5583, 0.8058], ["O", 0.3347, 0.6801, 0.9594], ["Zn", 0.6683, 0.4955, 0.6618], ["O", 0.9703, 0.8183, 0.6878], ["O", 0.6574, 0.3424, 0.9604], ["Zn", 0.1825, 0.0093, 0.6646], ["O", 0.5753, 0.7361, 0.7572], ["Zn", 0.725, 0.3611, 0.7176], ["Zn", 0.3914, 0.0295, 0.7267], ["Sc", 0.0085, 0.3489, 0.9343], ["O", 0.8385, 0.358, 0.9153], ["O", 0.9994, 0.0029, 0.9584], ["Sc", 0.1705, 0.6841, 0.9346], ["O", 0.4971, 0.9196, 0.7987], ["O", 0.658, 0.5138, 0.9144], ["Sc", 0.376, 0.3988, 0.8288], ["O", 0.8139, 0.2966, 0.7475], ["Zn", 0.4804, 0.8903, 0.841], ["O", 0.2135, 0.2486, 0.7969], ["Sc", 0.6715, 0.6892, 0.9368], ["O", 0.528, 0.704, 0.9076], ["O", 0.5236, 0.0774, 0.8558], ["O", 0.1973, 0.0445, 0.9094], ["O", 0.8371, 0.1879, 0.9593], ["Zn", 0.8765, 0.2927, 0.8184], ["O", 0.417, 0.2686, 0.8564], ["O", 0.3319, 0.1834, 0.9607], ["Zn", 0.2531, 0.4306, 0.774], ["O", 0.6971, 0.2032, 0.6915], ["Sc", 0.4906, 0.3517, 0.9364], ["Zn", 0.8457, 0.8331, 0.6579], ["O", 0.0328, 0.5813, 0.8555], ["Zn", 0.5775, 0.2615, 0.8333], ["O", 0.5089, 0.5209, 0.962], ["Zn", 0.8368, 0.0148, 0.9329], ["O", 0.5098, 0.3771, 0.8024], ["O", 0.8359, 0.1641, 0.6406], ["O", 0.1681, 0.9161, 0.793], ["O", 0.1765, 0.5246, 0.9122], ["Sc", 0.6676, 0.1819, 0.9357], ["Zn", 0.3411, 0.9319, 0.7821], ["Sc", 0.1794, 0.3216, 0.7173], ["O", 0.8361, 0.1202, 0.7979], ["O", 0.1879, 0.9252, 0.8583], ["O", 0.009, 0.0017, 0.64], ["O", 0.3246, 0.4793, 0.6879], ["Zn", 0.3278, 0.5047, 0.9468], ["Zn", 0.0186, 0.1397, 0.7813], ["O", 0.1665, 0.3331, 0.6402], ["Zn", 0.3521, 0.3366, 0.6624], ["Zn", 0.5128, 0.4595, 0.7201], ["Sc", 0.8421, 0.168, 0.7183], ["Sc", 0.3638, 0.0929, 0.8776], ["Sc", 0.5128, 0.1738, 0.6672], ["O", 0.3437, 0.1711, 0.6419], ["O", 0.3454, 0.3616, 0.744], ["O", 0.3276, 0.857, 0.912], ["Sc", 0.0033, 0.162, 0.6619], ["O", 0.1588, 0.3376, 0.9611], ["O", 0.3387, 0.661, 0.6424], ["O", 0.171, 0.837, 0.6426], ["O", 0.8429, 0.0223, 0.6891], ["O", 0.014, 0.652, 0.748], ["O", 0.0205, 0.0507, 0.8518], ["Sc", 0.0151, 0.896, 0.8848], ["O", 0.5015, 0.0183, 0.9598], ["O", 0.8369, 0.6602, 0.64], ["O", 0.6751, 0.911, 0.8508], ["O", 0.0337, 0.74, 0.9094], ["O", 0.9181, 0.9308, 0.7939], ["O", 0.6973, 0.0132, 0.7439], ["Sc", 0.3297, 0.0135, 0.9387], ["Sc", 0.1788, 0.5412, 0.8331], ["Sc", 0.3477, 0.5397, 0.8878], ["O", 0.0108, 0.1624, 0.7399], ["O", 0.1495, 0.1503, 0.6903], ["O", 0.8529, 0.6188, 0.7986], ["Zn", 0.8461, 0.9881, 0.8275], ["O", 0.8247, 0.8479, 0.9087], ["O", 0.1677, 0.6627, 0.6874], ["Zn", 0.4715, 0.7346, 0.7888], ["O", 0.0208, 0.3222, 0.6902], ["Zn", 0.9756, 0.4592, 0.7638], ["O", 0.7269, 0.426, 0.8564], ["O", 0.8769, 0.2429, 0.8585], ["Zn", 0.6903, 0.4494, 0.7828], ["O", 0.5059, 0.8291, 0.6885], ["O", 0.0407, 0.4459, 0.8013], ["O", 0.3453, 0.006, 0.6887], ["O", 0.3272, 0.7142, 0.8552], ["Zn", 0.1969, 0.7633, 0.8754], ["O", 0.507, 0.506, 0.6412], ["O", 0.6836, 0.4839, 0.7418], ["Zn", 0.8841, 0.4104, 0.8764], ["Zn", 0.3454, 0.8399, 0.6659], ["Zn", 0.0007, 0.8343, 0.9439], ["O", 0.8927, 0.836, 0.7413], ["Zn", 0.379, 0.2495, 0.773], ["O", 0.6691, 0.3318, 0.6404], ["Sc", 0.0037, 0.6715, 0.6652], ["O", 0.5126, 0.0056, 0.6428], ["O", 0.6726, 0.8227, 0.6424], ["O", 0.4909, 0.181, 0.9142], ["Sc", 0.1827, 0.6653, 0.7297], ["Zn", 0.5311, 0.8399, 0.7291], ["O", 0.4546, 0.123, 0.7619], ["O", 0.1737, 0.8453, 0.9619], ["Zn", 0.6987, 0.0864, 0.8729], ["O", 0.0096, 0.1892, 0.9117], ["Sc", 0.6703, 0.1226, 0.7764], ["Sc", 0.6766, 0.7588, 0.8738], ["Zn", 0.1571, 0.1723, 0.935], ["Zn", 0.8319, 0.3285, 0.6597], ["Zn", 0.9841, 0.9906, 0.7127], ["Sc", 0.8163, 0.6605, 0.7162], ["O", 0.6695, 0.8481, 0.9591], ["O", 0.3495, 0.8399, 0.7436], ["O", 0.83, 0.6722, 0.9601], ["O", 0.5116, 0.3345, 0.6888], ["Zn", 0.6691, 0.9864, 0.6637], ["Zn", 0.1252, 0.0023, 0.8245], ["Zn", 0.5803, 0.4429, 0.8769], ["Zn", 0.8213, 0.5063, 0.938], ["O", 0.8395, 0.5208, 0.6899]]}, "structure_after_r2scan": {"lattice_angstrom": [[9.567, 5.524, 0.0], [-9.567, 5.524, 0.0], [0.0, 0.0, 46.636]], "sites_fractional": [["Ga", 0.9993, 0.4953, 0.6014], ["Ga", 0.1678, 0.8309, 0.6027], ["Ga", 0.0013, 0.9954, 0.6004], ["Ga", 0.1671, 0.3296, 0.6005], ["Ga", 0.334, 0.6625, 0.6026], ["Ga", 0.3343, 0.1634, 0.602], ["Ga", 0.5004, 0.4971, 0.6015], ["Ga", 0.6668, 0.8276, 0.6023], ["Ga", 0.5017, 0.9968, 0.603], ["Ga", 0.666, 0.3291, 0.601], ["Ga", 0.8328, 0.6611, 0.6006], ["Ga", 0.8321, 0.1622, 0.601], ["N", 0.1674, 0.6636, 0.5887], ["N", 0.3347, 0.9966, 0.5886], ["N", 0.1682, 0.1633, 0.5876], ["N", 0.3337, 0.4973, 0.5878], ["N", 0.5006, 0.8297, 0.5889], ["N", 0.4997, 0.3304, 0.5878], ["N", 0.6669, 0.6631, 0.5876], ["N", 0.8326, 0.995, 0.588], ["N", 0.6659, 0.1623, 0.5877], ["N", 0.8336, 0.4951, 0.5875], ["N", 0.0012, 0.8286, 0.5877], ["N", 0.9995, 0.3296, 0.5876], ["Ga", 0.167, 0.6666, 0.5465], ["Ga", 0.3337, 0.9996, 0.5465], ["Ga", 0.1673, 0.1664, 0.5459], ["Ga", 0.3336, 0.5001, 0.5461], ["Ga", 0.5001, 0.8331, 0.5466], ["Ga", 0.4998, 0.333, 0.5461], ["Ga", 0.6666, 0.6665, 0.546], ["Ga", 0.8329, 0.9992, 0.5461], ["Ga", 0.6662, 0.1658, 0.5461], ["Ga", 0.8334, 0.4993, 0.5458], ["Ga", 0.0005, 0.8326, 0.546], ["Ga", 0.9998, 0.333, 0.5459], ["N", 0.0, 0.5, 0.5322], ["N", 0.1667, 0.8333, 0.5322], ["N", 0.0, 0.0, 0.5322], ["N", 0.1667, 0.3333, 0.5322], ["N", 0.3333, 0.6667, 0.5322], ["N", 0.3333, 0.1667, 0.5322], ["N", 0.5, 0.5, 0.5322], ["N", 0.6667, 0.8333, 0.5322], ["N", 0.5, 0.0, 0.5322], ["N", 0.6667, 0.3333, 0.5322], ["N", 0.8333, 0.6667, 0.5322], ["N", 0.8333, 0.1667, 0.5322], ["Ga", 0.0, 0.5, 0.4902], ["Ga", 0.1667, 0.8333, 0.4902], ["Ga", 0.0, 0.0, 0.4902], ["Ga", 0.1667, 0.3333, 0.4902], ["Ga", 0.3333, 0.6667, 0.4902], ["Ga", 0.3333, 0.1667, 0.4902], ["Ga", 0.5, 0.5, 0.4902], ["Ga", 0.6667, 0.8333, 0.4902], ["Ga", 0.5, 0.0, 0.4902], ["Ga", 0.6667, 0.3333, 0.4902], ["Ga", 0.8333, 0.6667, 0.4902], ["Ga", 0.8333, 0.1667, 0.4902], ["N", 0.1667, 0.6667, 0.4765], ["N", 0.3333, 1.0, 0.4765], ["N", 0.1667, 0.1667, 0.4765], ["N", 0.3333, 0.5, 0.4765], ["N", 0.5, 0.8333, 0.4765], ["N", 0.5, 0.3333, 0.4765], ["N", 0.6667, 0.6667, 0.4765], ["N", 0.8333, 1.0, 0.4765], ["N", 0.6667, 0.1667, 0.4765], ["N", 0.8333, 0.5, 0.4765], ["N", 0.0, 0.8333, 0.4765], ["N", 1.0, 0.3333, 0.4765], ["Ga", 0.1667, 0.6667, 0.4346], ["Ga", 0.3333, 1.0, 0.4346], ["Ga", 0.1667, 0.1667, 0.4346], ["Ga", 0.3333, 0.5, 0.4346], ["Ga", 0.5, 0.8333, 0.4346], ["Ga", 0.5, 0.3333, 0.4346], ["Ga", 0.6667, 0.6667, 0.4346], ["Ga", 0.8333, 1.0, 0.4346], ["Ga", 0.6667, 0.1667, 0.4346], ["Ga", 0.8333, 0.5, 0.4346], ["Ga", 0.0, 0.8333, 0.4346], ["Ga", 1.0, 0.3333, 0.4346], ["N", 0.0, 0.5, 0.4208], ["N", 0.1667, 0.8333, 0.4208], ["N", 0.0, 0.0, 0.4208], ["N", 0.1667, 0.3333, 0.4208], ["N", 0.3333, 0.6667, 0.4208], ["N", 0.3333, 0.1667, 0.4208], ["N", 0.5, 0.5, 0.4208], ["N", 0.6667, 0.8333, 0.4208], ["N", 0.5, 0.0, 0.4208], ["N", 0.6667, 0.3333, 0.4208], ["N", 0.8333, 0.6667, 0.4208], ["N", 0.8333, 0.1667, 0.4208], ["Ga", 0.0, 0.5, 0.3789], ["Ga", 0.1667, 0.8333, 0.3789], ["Ga", 0.0, 0.0, 0.3789], ["Ga", 0.1667, 0.3333, 0.3789], ["Ga", 0.3333, 0.6667, 0.3789], ["Ga", 0.3333, 0.1667, 0.3789], ["Ga", 0.5, 0.5, 0.3789], ["Ga", 0.6667, 0.8333, 0.3789], ["Ga", 0.5, 0.0, 0.3789], ["Ga", 0.6667, 0.3333, 0.3789], ["Ga", 0.8333, 0.6667, 0.3789], ["Ga", 0.8333, 0.1667, 0.3789], ["N", 0.1667, 0.6667, 0.3651], ["N", 0.3333, 1.0, 0.3651], ["N", 0.1667, 0.1667, 0.3651], ["N", 0.3333, 0.5, 0.3651], ["N", 0.5, 0.8333, 0.3651], ["N", 0.5, 0.3333, 0.3651], ["N", 0.6667, 0.6667, 0.3651], ["N", 0.8333, 1.0, 0.3651], ["N", 0.6667, 0.1667, 0.3651], ["N", 0.8333, 0.5, 0.3651], ["N", 0.0, 0.8333, 0.3651], ["N", 1.0, 0.3333, 0.3651], ["H", 0.3333, 1.0, 0.3433], ["H", 0.1667, 0.1667, 0.3433], ["H", 0.3333, 0.5, 0.3433], ["H", 0.5, 0.8333, 0.3433], ["H", 0.6667, 0.6667, 0.3433], ["H", 0.6667, 0.1667, 0.3433], ["H", 0.8333, 0.5, 0.3433], ["H", 0.0, 0.8333, 0.3433], ["H", 1.0, 0.3333, 0.3433], ["Ga", 0.0006, 0.5045, 0.9993], ["Ga", 0.1673, 0.8366, 0.0019], ["Ga", 0.999, 0.0036, 0.9984], ["Ga", 0.1637, 0.3346, 0.0009], ["Ga", 0.3351, 0.6734, 0.9995], ["Ga", 0.3316, 0.1716, 0.0007], ["Ga", 0.5014, 0.5056, 0.0017], ["Ga", 0.6673, 0.8397, 0.9989], ["Ga", 0.5007, 0.0042, 0.9998], ["Ga", 0.6653, 0.3364, 0.9999], ["Ga", 0.8319, 0.6683, 0.0004], ["Ga", 0.8338, 0.1716, 0.9992], ["N", 0.1673, 0.6693, 0.0139], ["N", 0.3345, 0.0052, 0.0139], ["N", 0.164, 0.168, 0.0139], ["N", 0.3323, 0.5041, 0.0135], ["N", 0.501, 0.8381, 0.0135], ["N", 0.4996, 0.3371, 0.0141], ["N", 0.6682, 0.6732, 0.0139], ["N", 0.8341, 0.0049, 0.013], ["N", 0.6669, 0.1704, 0.0135], ["N", 0.8332, 0.5025, 0.0135], ["N", 0.9988, 0.8366, 0.0134], ["N", 0.9987, 0.3377, 0.0138], ["Ga", 0.1668, 0.6664, 0.0556], ["Ga", 0.3341, 0.001, 0.0557], ["Ga", 0.1659, 0.1664, 0.0556], ["Ga", 0.3329, 0.5007, 0.0555], ["Ga", 0.5003, 0.8339, 0.0553], ["Ga", 0.5001, 0.3336, 0.0558], ["Ga", 0.6673, 0.6682, 0.0556], ["Ga", 0.8336, 0.0007, 0.055], ["Ga", 0.6669, 0.1671, 0.0553], ["Ga", 0.8335, 0.5002, 0.0554], ["Ga", 0.9995, 0.8341, 0.0554], ["Ga", 0.9994, 0.3338, 0.0555], ["N", 0.0, 0.5, 0.0694], ["N", 0.1667, 0.8333, 0.0694], ["N", 0.0, 0.0, 0.0694], ["N", 0.1667, 0.3333, 0.0694], ["N", 0.3333, 0.6667, 0.0694], ["N", 0.3333, 0.1667, 0.0694], ["N", 0.5, 0.5, 0.0694], ["N", 0.6667, 0.8333, 0.0694], ["N", 0.5, 0.0, 0.0694], ["N", 0.6667, 0.3333, 0.0694], ["N", 0.8333, 0.6667, 0.0694], ["N", 0.8333, 0.1667, 0.0694], ["Ga", 0.0, 0.5, 0.1114], ["Ga", 0.1667, 0.8333, 0.1114], ["Ga", 0.0, 0.0, 0.1114], ["Ga", 0.1667, 0.3333, 0.1114], ["Ga", 0.3333, 0.6667, 0.1114], ["Ga", 0.3333, 0.1667, 0.1114], ["Ga", 0.5, 0.5, 0.1114], ["Ga", 0.6667, 0.8333, 0.1114], ["Ga", 0.5, 0.0, 0.1114], ["Ga", 0.6667, 0.3333, 0.1114], ["Ga", 0.8333, 0.6667, 0.1114], ["Ga", 0.8333, 0.1667, 0.1114], ["N", 0.1667, 0.6667, 0.1251], ["N", 0.3333, 1.0, 0.1251], ["N", 0.1667, 0.1667, 0.1251], ["N", 0.3333, 0.5, 0.1251], ["N", 0.5, 0.8333, 0.1251], ["N", 0.5, 0.3333, 0.1251], ["N", 0.6667, 0.6667, 0.1251], ["N", 0.8333, 1.0, 0.1251], ["N", 0.6667, 0.1667, 0.1251], ["N", 0.8333, 0.5, 0.1251], ["N", 0.0, 0.8333, 0.1251], ["N", 1.0, 0.3333, 0.1251], ["Ga", 0.1667, 0.6667, 0.1671], ["Ga", 0.3333, 1.0, 0.1671], ["Ga", 0.1667, 0.1667, 0.1671], ["Ga", 0.3333, 0.5, 0.1671], ["Ga", 0.5, 0.8333, 0.1671], ["Ga", 0.5, 0.3333, 0.1671], ["Ga", 0.6667, 0.6667, 0.1671], ["Ga", 0.8333, 1.0, 0.1671], ["Ga", 0.6667, 0.1667, 0.1671], ["Ga", 0.8333, 0.5, 0.1671], ["Ga", 0.0, 0.8333, 0.1671], ["Ga", 1.0, 0.3333, 0.1671], ["N", 0.0, 0.5, 0.1808], ["N", 0.1667, 0.8333, 0.1808], ["N", 0.0, 0.0, 0.1808], ["N", 0.1667, 0.3333, 0.1808], ["N", 0.3333, 0.6667, 0.1808], ["N", 0.3333, 0.1667, 0.1808], ["N", 0.5, 0.5, 0.1808], ["N", 0.6667, 0.8333, 0.1808], ["N", 0.5, 0.0, 0.1808], ["N", 0.6667, 0.3333, 0.1808], ["N", 0.8333, 0.6667, 0.1808], ["N", 0.8333, 0.1667, 0.1808], ["Ga", 0.0, 0.5, 0.2228], ["Ga", 0.1667, 0.8333, 0.2228], ["Ga", 0.0, 0.0, 0.2228], ["Ga", 0.1667, 0.3333, 0.2228], ["Ga", 0.3333, 0.6667, 0.2228], ["Ga", 0.3333, 0.1667, 0.2228], ["Ga", 0.5, 0.5, 0.2228], ["Ga", 0.6667, 0.8333, 0.2228], ["Ga", 0.5, 0.0, 0.2228], ["Ga", 0.6667, 0.3333, 0.2228], ["Ga", 0.8333, 0.6667, 0.2228], ["Ga", 0.8333, 0.1667, 0.2228], ["N", 0.1667, 0.6667, 0.2365], ["N", 0.3333, 1.0, 0.2365], ["N", 0.1667, 0.1667, 0.2365], ["N", 0.3333, 0.5, 0.2365], ["N", 0.5, 0.8333, 0.2365], ["N", 0.5, 0.3333, 0.2365], ["N", 0.6667, 0.6667, 0.2365], ["N", 0.8333, 1.0, 0.2365], ["N", 0.6667, 0.1667, 0.2365], ["N", 0.8333, 0.5, 0.2365], ["N", 0.0, 0.8333, 0.2365], ["N", 1.0, 0.3333, 0.2365], ["H", 0.3333, 1.0, 0.2584], ["H", 0.1667, 0.1667, 0.2584], ["H", 0.3333, 0.5, 0.2584], ["H", 0.5, 0.8333, 0.2584], ["H", 0.6667, 0.6667, 0.2584], ["H", 0.6667, 0.1667, 0.2584], ["H", 0.8333, 0.5, 0.2584], ["H", 0.0, 0.8333, 0.2584], ["H", 1.0, 0.3333, 0.2584], ["O", 0.6947, 0.2697, 0.8021], ["Zn", 0.7572, 0.8659, 0.7632], ["Zn", 0.0399, 0.2089, 0.8706], ["Sc", 0.8674, 0.5922, 0.8403], ["O", 0.1547, 0.467, 0.7444], ["O", 0.3448, 0.3824, 0.9146], ["O", 0.2044, 0.3874, 0.8556], ["O", 0.6694, 0.0201, 0.913], ["Sc", 0.9706, 0.7706, 0.7759], ["Sc", 0.1644, 0.4869, 0.6651], ["O", 0.9973, 0.4896, 0.6419], ["O", 0.0064, 0.5154, 0.9594], ["O", 0.8445, 0.7389, 0.8582], ["O", 0.6381, 0.621, 0.6948], ["Zn", 0.5016, 0.8452, 0.9308], ["Sc", 0.5005, 0.6507, 0.6691], ["O", 0.506, 0.5454, 0.8587], ["O", 0.3361, 0.5431, 0.806], ["O", 0.3361, 0.6785, 0.9594], ["Zn", 0.6627, 0.4861, 0.662], ["O", 0.9647, 0.8068, 0.6882], ["O", 0.6556, 0.3381, 0.9603], ["Zn", 0.1783, 0.0004, 0.6647], ["O", 0.5652, 0.7197, 0.7575], ["Zn", 0.7224, 0.3481, 0.7182], ["Zn", 0.3803, 0.0111, 0.7269], ["Sc", 0.0057, 0.3423, 0.9347], ["O", 0.8362, 0.3524, 0.9156], ["O", 0.9981, 0.9991, 0.9583], ["Sc", 0.1674, 0.6778, 0.9351], ["O", 0.4911, 0.9059, 0.7992], ["O", 0.6528, 0.507, 0.9139], ["Sc", 0.3701, 0.3847, 0.8292], ["O", 0.8075, 0.2806, 0.7478], ["Zn", 0.4745, 0.8744, 0.8417], ["O", 0.205, 0.2342, 0.7966], ["Sc", 0.6675, 0.682, 0.9372], ["O", 0.5224, 0.6924, 0.9078], ["O", 0.5178, 0.0611, 0.8563], ["O", 0.1917, 0.0334, 0.9096], ["O", 0.8347, 0.1841, 0.9596], ["Zn", 0.8674, 0.2783, 0.8188], ["O", 0.4112, 0.2523, 0.8564], ["O", 0.3298, 0.1778, 0.9609], ["Zn", 0.2494, 0.4158, 0.7739], ["O", 0.6913, 0.1913, 0.6916], ["Sc", 0.4885, 0.3447, 0.9367], ["Zn", 0.8404, 0.8244, 0.6584], ["O", 0.0275, 0.5681, 0.8563], ["Zn", 0.5694, 0.2442, 0.8336], ["O", 0.5058, 0.5151, 0.9619], ["Zn", 0.8351, 0.008, 0.9329], ["O", 0.5006, 0.3637, 0.8022], ["O", 0.8323, 0.1575, 0.6408], ["O", 0.1583, 0.8961, 0.7941], ["O", 0.1763, 0.5188, 0.9129], ["Sc", 0.6652, 0.1762, 0.9358], ["Zn", 0.3339, 0.9179, 0.7829], ["Sc", 0.1732, 0.3088, 0.7174], ["O", 0.8295, 0.1063, 0.7984], ["O", 0.1809, 0.9097, 0.859], ["O", 0.0039, 0.992, 0.6401], ["O", 0.3178, 0.4684, 0.6881], ["Zn", 0.3248, 0.5005, 0.9467], ["Zn", 0.0104, 0.1225, 0.7814], ["O", 0.1613, 0.3236, 0.6403], ["Zn", 0.3466, 0.3274, 0.6624], ["Zn", 0.507, 0.4455, 0.7205], ["Sc", 0.8352, 0.1529, 0.7186], ["Sc", 0.3583, 0.0762, 0.8782], ["Sc", 0.5075, 0.164, 0.6674], ["O", 0.3391, 0.1624, 0.6419], ["O", 0.3393, 0.3481, 0.7439], ["O", 0.3226, 0.8515, 0.9118], ["Sc", 0.9978, 0.152, 0.6619], ["O", 0.1565, 0.3339, 0.9614], ["O", 0.3333, 0.6518, 0.6426], ["O", 0.1664, 0.8282, 0.6427], ["O", 0.8366, 0.0099, 0.6888], ["O", 0.0052, 0.6361, 0.7482], ["O", 0.0126, 0.0347, 0.8522], ["Sc", 0.0081, 0.8813, 0.8854], ["O", 0.4992, 0.0136, 0.96], ["O", 0.8321, 0.6522, 0.6402], ["O", 0.6689, 0.8945, 0.8512], ["O", 0.0264, 0.7274, 0.9107], ["O", 0.9084, 0.9148, 0.7939], ["O", 0.6905, 0.9972, 0.7443], ["Sc", 0.3269, 0.0074, 0.9393], ["Sc", 0.1717, 0.5264, 0.8333], ["Sc", 0.3425, 0.5281, 0.8879], ["O", 0.0039, 0.1467, 0.7397], ["O", 0.1426, 0.1378, 0.6903], ["O", 0.8421, 0.6042, 0.7989], ["Zn", 0.839, 0.9731, 0.8277], ["O", 0.8204, 0.8379, 0.9087], ["O", 0.1604, 0.6505, 0.6878], ["Zn", 0.4628, 0.7202, 0.7893], ["O", 0.0157, 0.3103, 0.6906], ["Zn", 0.9685, 0.4427, 0.7642], ["O", 0.7207, 0.4104, 0.8564], ["O", 0.8698, 0.2279, 0.8587], ["Zn", 0.6809, 0.4343, 0.7831], ["O", 0.4994, 0.8177, 0.6888], ["O", 0.0295, 0.4353, 0.8022], ["O", 0.34, 0.9949, 0.6886], ["O", 0.3215, 0.6978, 0.8557], ["Zn", 0.1907, 0.7478, 0.8757], ["O", 0.5019, 0.4977, 0.6412], ["O", 0.6776, 0.4691, 0.7418], ["Zn", 0.8772, 0.3951, 0.8763], ["Zn", 0.3403, 0.8293, 0.6661], ["Zn", 0.9989, 0.8303, 0.9445], ["O", 0.8851, 0.8205, 0.7414], ["Zn", 0.3694, 0.2336, 0.7731], ["O", 0.6641, 0.3229, 0.6406], ["Sc", 0.9996, 0.6626, 0.6653], ["O", 0.5083, 0.9971, 0.6429], ["O", 0.6671, 0.8141, 0.6426], ["O", 0.4867, 0.1734, 0.9144], ["Sc", 0.1741, 0.6494, 0.7301], ["Zn", 0.5226, 0.8255, 0.7295], ["O", 0.4399, 0.1056, 0.7621], ["O", 0.172, 0.84, 0.9622], ["Zn", 0.6927, 0.0697, 0.8732], ["O", 0.0054, 0.182, 0.9119], ["Sc", 0.6639, 0.1045, 0.7774], ["Sc", 0.6713, 0.7421, 0.8742], ["Zn", 0.1589, 0.1709, 0.9339], ["Zn", 0.8267, 0.3206, 0.6602], ["Zn", 0.9781, 0.977, 0.7131], ["Sc", 0.8097, 0.6457, 0.7164], ["O", 0.6677, 0.8424, 0.9592], ["O", 0.3405, 0.8241, 0.7442], ["O", 0.8274, 0.6668, 0.9602], ["O", 0.5048, 0.3245, 0.6885], ["Zn", 0.6632, 0.977, 0.664], ["Zn", 0.1155, 0.9824, 0.8255], ["Zn", 0.5738, 0.4261, 0.8769], ["Zn", 0.8215, 0.5048, 0.9369], ["O", 0.835, 0.508, 0.6898]]}, "definitions": "The barrier for holes is the channel's valence edge less the insulator's, and that for electrons is the insulator's conduction edge less the channel's. By our own rule, the glass's valence edge passes over one filled level for every 20 anions, which in oxides usually puts it 0.2 to 0.7 eV under the highest, and with nitrogen can put it further. Its conduction edge passes over up to as many empty levels that are spread over fewer than ten atoms.", "run_times": ["r²SCAN and HSE06 on the channel's crystal (4 atoms): 11 s on 16 vCPUs (Intel Xeon).", "melt, quench and vibrations of the glass with PET-MAD, 6 runs (121 atoms): 1,532 to 2,779 s each on 4 vCPUs (AMD EPYC, Intel Xeon).", "r²SCAN relaxation of the glass in the DFT code, 6 runs (121 atoms): 198 to 556 s each on 16 vCPUs (AMD EPYC, Intel Xeon).", "levels of the glass in the DFT code, once with HSE06 and twice with dielectric-dependent PBE0, 6 runs (121 atoms): 420 to 1,261 s each on 16 vCPUs (AMD EPYC, Intel Xeon).", "melt and quench of the insulator on the channel with PET-MAD, 10 runs (309 atoms): 1,055 to 1,613 s each on 16 vCPUs (AMD EPYC, Intel Xeon).", "r²SCAN relaxation of the stack in the DFT code, 10 runs (399 atoms): 296 to 3,161 s each on 16 vCPUs (AMD EPYC, Intel Xeon)."]}